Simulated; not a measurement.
{"formula": "LiPaNSe", "space_group": "R-3m", "property": "Bader charges", "method": {"name": "r²SCAN, with Bader's analysis of the density", "program": "our DFT code", "known_error": "In our tests on over 100 crystals, our DFT code's and VASP's mean charges of an element differed by 0.01 e in the median, and by about 0.3 e at most, in perchlorates, where our DFT code's match a calculation with all the electrons."}, "notes": ["A Bader charge is not an oxidation state: in a salt it's usually smaller, and in an alloy it also counts how the atoms share the space.", "Our own script averages the atoms' charges, and gives any maximum of the density on a bond between two like atoms of a non-metal or metalloid to those atoms.", "The values leave out spin–orbit coupling.", "The remaining notes are on the crystal's structure and ground state.", "Few compounds of Pa have been made, so a missing competing phase is likelier than usual.", "A partly filled 5f shell has several states in r²SCAN, and a calculation can end in one that is up to 0.1 eV per atom above the lowest, with another gap and another ranking of the magnetic orders.", "r²SCAN puts the filled 5f levels of protactinium too high and the empty ones too low, so the real gap may be much wider than r²SCAN's.", "r²SCAN can choose the wrong magnetic order, or give one to a crystal that really has none."], "caution": "The crystal's structure or ground state is in some doubt; see the notes after the results.", "values": {"mean_charges_e": {"Li": 0.87, "Pa": 2.27, "N": -1.66, "Se": -1.48}, "mean_basin_volumes_Å3": {"Li": 3.5, "Pa": 19.3, "N": 13.5, "Se": 35.1}}, "structure": {"cell": {"a": 3.953, "c": 31.629}, "sites": [["Li", "6c", 0, 0, 0.1941], ["Pa", "6c", 0, 0, 0.3768], ["N", "6c", 0, 0, 0.3063], ["Se", "6c", 0, 0, 0.1106]], "relaxed_in": "r²SCAN", "starting_structure": "a calculated one from the Alexandria database"}, "ground_state": {"method": "r²SCAN", "program": "our DFT code", "energy_above_hull_meV_per_atom": 36, "magnetic_order": "antiferromagnetic"}, "notes_on_the_results": {"notes": ["The remaining notes are on the crystal's structure and ground state.", "The ground state's moments on protactinium are the spins alone, without the orbital moments that spin–orbit coupling brings. The real moments on protactinium, and their order, may be quite different, or they may vanish."]}, "run_times": {"this_property": ["Our DFT code, r²SCAN single point with Bader charges (8 atoms, 338 k-points, spin-polarised): 2.4 min on 4 vCPUs (Intel Xeon)."]}}